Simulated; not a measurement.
{"formula": "BiTi4S8", "space_group": "F-43m", "property": "band gap", "method": {"name": "HSE06, without phonons or spin–orbit coupling", "program": "dft", "known_error": "In our tests on 44 magnetic insulators of 3d metals, HSE06 missed the measured gap, mostly an edge of absorption, by 0.7 eV on average, and was usually too wide."}, "notes": ["The least direct gap is taken within one spin.", "Spin–orbit coupling, which is left out, may narrow or close this gap.", "In our tests on 266 insulators with bismuth, it took 0.45 eV off the gap in the median, and up to 1.7.", "HSE06's band edges were sought on its k-mesh, at points where the ground state's bands lie at or near their edges, and where its own levels pointed to a narrower gap. So a place that symmetry doesn't fix is usually taken from those bands, and is only rough.", "HSE06 can hold up moments and open a false gap in a compound that is really a metal, as many with one d electron or a mixed valence are.", "HSE06 with spin–orbit coupling isn't set up here for magnets.", "Coordinates of k are in the reciprocal axes of the conventional cell.", "The remaining notes are on the crystal's structure and ground state.", "Without a U, r²SCAN can turn an insulating sulfide or selenide with moments into a metal, as r²SCAN did GaV₄S₈ in our tests, though most such metals had no gap in HSE06 either.", "r²SCAN can give a metal moments that are too large, or that the real one lacks, and can choose the wrong order."], "caution": "Some of these results are doubtful; see the notes after them.", "values": {"band_gap_eV": 0.91, "gap_type": "between opposite spins", "valence_top_at": "near k = (0.99, 0.5, 0)", "conduction_bottom_at": "Γ", "least_direct_gap_eV": 0.95, "least_direct_gap_at": "near k = (0.98, 0.2, 0.16)", "band_gap_with_spin_orbit_eV": null, "sizes_of_the_largest_moments_within_atomic_spheres_μB": {"Ti": 0.64}}, "structure": {"cell": {"a": 10.39}, "sites": [["Bi", "4a", 0, 0, 0], ["Ti", "16e", 0.3884, 0.3884, 0.3884], ["S", "16e", 0.1448, 0.1448, 0.1448], ["S", "16e", 0.6193, 0.6193, 0.6193]], "relaxed_in": "r²SCAN", "starting_structure": "a calculated one from the Alexandria database"}, "ground_state": {"method": "r²SCAN", "program": "dft", "energy_above_hull_meV_per_atom": 95, "band_gap_eV": 0.0, "band_gap_with_spin_orbit_eV": 0.0, "magnetic_order": "ferromagnetic"}, "notes_on_the_results": {"notes": ["The valence top is in the majority spin, and the conduction bottom in the other.", "HSE06's state is the lower of two that were found with the d or f orbitals filled differently, by 35 meV per atom.", "The structure was relaxed as a metal's, since r²SCAN leaves it no gap.", "The remaining notes are on the crystal's structure and ground state.", "The Ti ions lie on a symmetry axis and, by a rough count from the net moment, may have their d level partly filled, and no run started from a Jahn–Teller distortion that alternates from ion to ion. So r²SCAN could have missed a gap that needs such a distortion, or an order of the orbitals or charges."]}, "run_times": {"this_property": ["HSE06 single point with band energies (13 atoms, 4×4×4 k-mesh, bands at 3 k-points, spin-polarised): 3.0 min on 16 vCPUs (Intel Xeon).", "PBEsol+U single point (13 atoms, 2×2×2 k-mesh, spin-polarised): 7 s on 4 vCPUs (Intel Xeon).", "PBEsol+U search for the lowest filling of the orbitals (13 atoms, 2×2×2 k-mesh, spin-polarised, light settings): 1.8 min on 4 vCPUs (Intel Xeon).", "PBEsol+U single point, 5 runs (13 atoms, 2×2×2 k-mesh, spin-polarised): 7 to 18 s each on 4 vCPUs (Intel Xeon), summing to 71 s.", "HSE06 single point with band energies, 5 runs (13 atoms, 4×4×4 k-mesh, spin-polarised): from 48 s to 2.3 min (both of those: bands at 15 k-points) on 32 vCPUs, summing to 8.1 min.", "Together these used 5.4 vCPU-hours."]}}